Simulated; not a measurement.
{"material": "amorphous SiO₂/largely crystalline HfO₂ with an oxide layer of 50% Gd and 50% Nb", "family": "dipole layers between amorphous silica and largely crystalline hafnia", "design": {"dopant": "Nb", "codopant": "Gd", "share": 50}, "added_cations_1e14_per_cm2": {"Gd": 3.63, "Nb": 3.63}, "method": "Learned potentials made this structure. NEP89 quenched the two films, and PET-MAD relaxed them, and then, with every mass set to 25 u, melted the middle of the stack at 5000 K, held it at 3200 K for 4.5 ps, cooled it to 1400 K in 9 ps and then to 100 K, and relaxed it. r²SCAN in VASP at 420 eV (PAW, Γ point, dipole correction) then relaxed it for up to 12 steps, towards 0.12 eV/Å. Atoms tagged 0 stayed where the potentials put them, and those tagged 2 moved as one body. A threshold shift is the vacuum step of a blank, which is the same stack with a layer of HfO₂, less this stack's. The learned potential is poor for open 4f shells, so it melted Y in place of Gd, and only the DFT relaxation tells the two apart. There Gd is trivalent, with its 4f electrons held in the core, so their levels are left out of the gap. Our DFT code has no PAW file of Eu, Gd or Yb with 4f in the core, so VASP calculated these cells. The undoped ones are our DFT code's.", "check_against_measurements": "This method missed its check: for six elements, differences between mean shifts were 0.32 V off, where 0.25 was allowed and predicting no change gives 0.44. That supports a large change's direction, and not its size. The other quantities are unchecked. Measured with Gd alone, in other stacks: about −0.35 V from a cap of unknown dose, though +0.11 V without the gate's silicon overlayer (Caraveo-Frescas et al., Applied Physics Letters, 2012). No measured shift was compared for Nb.", "limits": "There is no silicon channel, gate metal or fixed charge, and the layer was put at the interface by hand. The potentials have no explicit long-range electrostatics. PET-MAD's energies favour large dipoles more than r²SCAN's do, so it probably exaggerates differences between layers. The slab's free faces can set its gap. The melt's height is fixed by an assumed volume for each oxide, which the added thickness mostly repeats.", "note": "This is one small glass. Its step scatters from glass to glass by 0.6 to 1.2 V, depending on the layer, so only the mean of many is a prediction. A state's shares are of its weight inside VASP's PAW spheres, and another division would give other shares.", "zero_of_the_shifts": "The blank only adds HfO₂ to HfO₂, which should shift nothing, yet its vacuum step lies 0.26 ± 0.05 V from that of the stack with no layer, for an unknown cause. So the zero of these shifts is unsure by about that much, and those from the blank were mostly more negative than the measured ones. This layer's mean shift is negative from the blank and positive from the stack with no layer, so the calculation doesn't show which way it moves a threshold.", "threshold_shift_of_all_cells_V": {"mean": -0.213, "standard_error": 0.074, "cells": 127, "mean_from_the_stack_with_no_layer": 0.05}, "r2SCAN": {"vacuum_step_hafnia_less_silica_eV": -1.853, "slab_gap_eV": 3.553, "highest_filled_state_shares": {"Si": 0.0, "O": 0.91, "Hf": 0.01, "Gd": 0.05, "Nb": 0.03}, "lowest_empty_state_shares": {"Si": 0.0, "O": 0.16, "Hf": 0.07, "Gd": 0.04, "Nb": 0.73}, "threshold_shift_V": -0.548, "largest_force_left_eV_per_angstrom": 0.063, "dopants": {"Gd": {"effective_coordination_number": 5.42, "oxygen_bond_angstrom": 2.301, "share_of_its_oxygens_on_Si": 0.21, "share_of_its_oxygens_on_Hf": 0.47}, "Nb": {"effective_coordination_number": 4.8, "oxygen_bond_angstrom": 1.939, "share_of_its_oxygens_on_Si": 0.2, "share_of_its_oxygens_on_Hf": 0.5}}, "Si_O_Si_bridges": 45, "oxygens_on_one_Si": 6, "O_O_bonds": 0}, "structure_from_the_learned_potentials": {"cell_angstrom": [10.5, 10.5, 29.0], "elements": "Si O O O O O Si Si Si O O Si O O O O Si O Si O O Si Si O O O Si O O Si O O Si Si O Si O Si O O Si Si Si O O O O O Si O O O O O O O O O Si O O O Si O Si O Si O O O Si O Hf Hf Hf O O O O O O O O O O O O Hf Hf Hf O O Hf Hf Hf O Hf Hf O Hf Hf O O O O O Hf O O O Hf Hf O Hf O O O Hf O Hf O O O O O O O O Hf O O O O O O Hf Hf Hf O Hf O O O O O O O O O Gd O Nb O Nb O Gd Gd Nb O O O O O Nb Gd O O O", "tags": "111000101110100101011000000101000111100011001001010100101011011010010101222211222112211111121122212121211122111121112212211112222212212122211122111111111111111111111111", "positions_angstrom": [[9.474, 5.505, 11.21], [9.065, 5.311, 9.666], [4.239, 10.114, 9.738], [1.648, 9.165, 5.433], [3.771, 7.743, 5.055], [7.476, 1.032, 5.696], [2.955, 1.925, 11.831], [8.667, 5.42, 8.109], [6.702, 5.051, 11.524], [3.106, 1.398, 15.993], [6.41, 3.853, 10.464], [5.131, 8.196, 5.842], [0.147, 9.461, 12.326], [7.151, 5.95, 7.989], [3.136, 3.356, 6.998], [6.815, 6.595, 10.938], [9.757, 3.975, 6.086], [8.25, 4.819, 12.085], [4.71, 3.02, 6.97], [4.261, 2.296, 10.954], [1.896, 4.365, 9.175], [0.182, 9.459, 6.049], [2.316, 7.725, 5.751], [6.136, 0.165, 7.718], [9.752, 8.157, 5.711], [8.655, 4.036, 7.275], [6.038, 0.501, 6.158], [1.771, 9.048, 10.215], [9.465, 2.635, 5.281], [1.889, 4.474, 10.806], [4.958, 1.707, 6.032], [1.26, 6.576, 5.332], [10.224, 6.617, 5.896], [3.37, 8.952, 10.526], [7.867, 1.637, 13.01], [5.564, 2.532, 10.038], [6.009, 1.089, 16.179], [5.891, 5.716, 7.0], [1.317, 1.88, 8.3], [0.708, 3.971, 6.804], [5.803, 10.314, 9.267], [3.924, 5.369, 12.847], [0.189, 0.71, 8.458], [9.818, 6.382, 7.468], [8.26, 9.01, 11.603], [0.458, 9.828, 7.624], [9.933, 0.17, 5.333], [6.374, 1.12, 10.08], [9.016, 1.282, 6.049], [1.868, 3.008, 11.424], [6.062, 6.858, 5.826], [10.454, 0.396, 10.024], [9.345, 1.273, 7.67], [4.539, 5.926, 7.892], [3.757, 7.572, 9.748], [2.402, 7.455, 7.361], [9.7, 6.99, 11.759], [9.585, 5.311, 5.158], [0.938, 10.133, 11.076], [3.139, 5.35, 11.38], [4.741, 8.423, 7.412], [3.556, 8.922, 12.126], [9.466, 8.363, 12.525], [5.104, 2.772, 8.514], [6.876, 8.218, 11.132], [5.697, 9.625, 5.335], [1.774, 3.389, 7.869], [0.464, 4.954, 11.418], [5.662, 4.224, 6.4], [5.213, 3.297, 15.023], [3.788, 7.325, 8.168], [6.539, 8.941, 9.728], [4.404, 4.495, 23.505], [7.905, 9.747, 23.524], [6.154, 1.83, 22.409], [7.904, 0.715, 22.131], [4.485, 7.503, 18.304], [6.161, 8.347, 14.989], [6.156, 8.453, 23.893], [4.406, 3.242, 21.921], [7.908, 8.496, 21.938], [1.866, 8.407, 17.876], [2.292, 9.903, 20.088], [6.152, 5.642, 23.938], [6.151, 0.396, 23.945], [6.223, 7.265, 20.32], [6.117, 1.878, 20.225], [0.887, 8.31, 19.821], [2.737, 6.435, 18.227], [6.424, 3.281, 16.585], [6.28, 4.374, 19.789], [4.404, 0.714, 22.123], [5.878, 6.008, 18.725], [9.491, 6.163, 18.274], [4.404, 9.749, 23.52], [0.904, 0.716, 22.124], [0.904, 4.496, 23.511], [7.97, 3.027, 19.794], [4.407, 8.494, 21.937], [4.14, 8.943, 19.8], [7.903, 4.494, 23.509], [2.043, 6.188, 16.365], [2.654, 0.399, 23.941], [0.058, 3.057, 14.053], [7.685, 9.908, 18.127], [9.468, 7.43, 20.159], [2.656, 7.084, 22.418], [9.651, 3.203, 23.884], [9.692, 1.932, 20.259], [4.18, 10.252, 18.145], [4.462, 3.198, 19.766], [1.013, 1.021, 19.75], [9.657, 8.455, 23.894], [7.697, 8.622, 19.736], [7.603, 7.136, 18.215], [0.85, 9.54, 15.79], [7.905, 5.97, 22.125], [9.654, 1.833, 22.413], [1.108, 0.9, 17.796], [9.656, 7.086, 22.419], [2.656, 5.643, 23.938], [3.929, 4.956, 18.853], [10.178, 9.877, 19.441], [0.855, 6.308, 18.932], [2.719, 2.117, 20.208], [2.656, 3.203, 23.876], [0.9, 3.242, 21.927], [9.656, 0.398, 23.945], [2.654, 1.832, 22.407], [7.904, 3.243, 21.924], [0.721, 7.01, 14.242], [9.654, 5.643, 23.939], [0.906, 5.967, 22.125], [6.041, 8.622, 12.428], [0.905, 8.493, 21.937], [6.066, 0.685, 18.29], [0.904, 9.75, 23.52], [6.155, 7.085, 22.417], [6.153, 3.201, 23.878], [2.579, 10.184, 16.832], [7.616, 2.169, 18.008], [3.389, 1.956, 13.358], [4.406, 5.968, 22.12], [2.654, 8.455, 23.891], [8.92, 4.503, 18.98], [8.035, 3.545, 15.416], [5.193, 0.096, 13.803], [4.096, 6.814, 13.579], [8.806, 8.291, 14.016], [7.316, 10.082, 13.739], [3.407, 9.095, 15.285], [0.706, 7.642, 15.932], [2.756, 7.345, 20.267], [8.906, 2.304, 14.352], [5.505, 4.959, 12.605], [1.117, 4.846, 14.649], [7.69, 7.114, 15.778], [4.499, 8.622, 13.831], [4.98, 2.554, 17.987], [9.551, 8.142, 16.945], [9.887, 5.84, 16.3], [2.981, 4.552, 13.828], [2.111, 0.58, 11.619], [4.517, 1.589, 14.837], [9.65, 10.365, 17.173], [6.394, 5.316, 16.877], [8.889, 0.66, 15.274], [5.98, 9.779, 19.931]]}, "structure_after_r2SCAN": {"cell_angstrom": [10.5, 10.5, 29.0], "elements": "Si O O O O O Si Si Si O O Si O O O O Si O Si O O Si Si O O O Si O O Si O O Si Si O Si O Si O O Si Si Si O O O O O Si O O O O O O O O O Si O O O Si O Si O Si O O O Si O Hf Hf Hf O O O O O O O O O O O O Hf Hf Hf O O Hf Hf Hf O Hf Hf O Hf Hf O O O O O Hf O O O Hf Hf O Hf O O O Hf O Hf O O O O O O O O Hf O O O O O O Hf Hf Hf O Hf O O O O O O O O O Gd O Nb O Nb O Gd Gd Nb O O O O O Nb Gd O O O", "tags": "111000101110100101011000000101000111100011001001010100101011011010010101222211222112211111121122212121211122111121112212211112222212212122211122111111111111111111111111", "positions_angstrom": [[9.521, 5.492, 11.185], [9.103, 5.263, 9.654], [4.248, 10.108, 9.713], [1.648, 9.165, 5.433], [3.771, 7.743, 5.055], [7.476, 1.032, 5.696], [2.951, 1.922, 11.764], [8.667, 5.42, 8.109], [6.752, 5.04, 11.473], [3.027, 1.535, 15.982], [6.468, 3.83, 10.435], [5.131, 8.196, 5.842], [0.159, 9.465, 12.285], [7.151, 5.95, 7.989], [3.136, 3.356, 6.998], [6.878, 6.572, 10.873], [9.757, 3.975, 6.086], [8.294, 4.816, 12.075], [4.71, 3.02, 6.97], [4.321, 2.307, 10.996], [1.889, 4.41, 9.14], [0.182, 9.459, 6.049], [2.316, 7.725, 5.751], [6.136, 0.165, 7.718], [9.752, 8.157, 5.711], [8.655, 4.036, 7.275], [6.038, 0.501, 6.158], [1.749, 9.024, 10.147], [9.465, 2.635, 5.281], [1.925, 4.502, 10.765], [4.958, 1.707, 6.032], [1.26, 6.576, 5.332], [10.224, 6.617, 5.896], [3.348, 8.962, 10.48], [7.83, 1.74, 12.756], [5.595, 2.518, 10.028], [5.948, 1.123, 16.096], [5.891, 5.716, 7.0], [1.317, 1.88, 8.3], [0.708, 3.971, 6.804], [5.814, 10.298, 9.249], [3.975, 5.4, 12.79], [0.189, 0.71, 8.458], [9.818, 6.382, 7.468], [8.271, 8.983, 11.55], [0.458, 9.828, 7.624], [9.933, 0.17, 5.333], [6.387, 1.095, 10.074], [9.016, 1.282, 6.049], [1.892, 3.014, 11.313], [6.062, 6.858, 5.826], [10.414, 0.386, 10.012], [9.345, 1.273, 7.67], [4.539, 5.926, 7.892], [3.77, 7.571, 9.747], [2.402, 7.455, 7.361], [9.719, 6.995, 11.688], [9.585, 5.311, 5.158], [0.935, 10.119, 11.017], [3.19, 5.365, 11.322], [4.741, 8.423, 7.412], [3.481, 8.944, 12.084], [9.493, 8.351, 12.482], [5.104, 2.772, 8.514], [6.89, 8.194, 11.053], [5.697, 9.625, 5.335], [1.774, 3.389, 7.869], [0.521, 4.981, 11.444], [5.662, 4.224, 6.4], [5.18, 3.304, 14.868], [3.788, 7.325, 8.168], [6.568, 8.918, 9.651], [4.291, 4.623, 23.34], [7.791, 9.875, 23.359], [6.041, 1.958, 22.244], [7.791, 0.843, 21.966], [4.382, 7.59, 18.177], [6.138, 8.466, 14.884], [6.042, 8.581, 23.728], [4.292, 3.37, 21.756], [7.795, 8.624, 21.773], [1.781, 8.499, 17.731], [2.184, 10.014, 19.919], [6.039, 5.77, 23.773], [6.038, 0.524, 23.78], [6.102, 7.367, 20.174], [6.018, 1.986, 20.082], [0.784, 8.443, 19.668], [2.642, 6.534, 18.123], [6.361, 3.349, 16.446], [6.172, 4.472, 19.656], [4.291, 0.842, 21.958], [5.768, 6.092, 18.598], [9.39, 6.288, 18.189], [4.29, 9.877, 23.356], [0.79, 0.844, 21.959], [0.791, 4.624, 23.346], [7.862, 3.139, 19.644], [4.293, 8.622, 21.772], [4.036, 9.046, 19.652], [7.789, 4.622, 23.344], [1.971, 6.257, 16.272], [2.541, 0.527, 23.776], [0.024, 3.159, 13.896], [7.575, 10.012, 18.044], [9.354, 7.552, 20.008], [2.542, 7.212, 22.253], [9.537, 3.331, 23.719], [9.576, 2.059, 20.114], [4.079, 10.349, 18.03], [4.361, 3.301, 19.615], [0.904, 1.138, 19.623], [9.544, 8.583, 23.729], [7.569, 8.716, 19.6], [7.485, 7.21, 18.094], [0.75, 9.659, 15.684], [7.792, 6.098, 21.96], [9.54, 1.961, 22.248], [0.991, 1.028, 17.68], [9.542, 7.214, 22.254], [2.543, 5.771, 23.774], [3.814, 5.052, 18.749], [10.09, 10.008, 19.333], [0.753, 6.438, 18.801], [2.616, 2.226, 20.062], [2.542, 3.331, 23.711], [0.786, 3.37, 21.762], [9.542, 0.526, 23.78], [2.541, 1.96, 22.242], [7.79, 3.371, 21.759], [0.724, 7.122, 14.118], [9.541, 5.771, 23.774], [0.792, 6.095, 21.96], [5.997, 8.62, 12.297], [0.791, 8.621, 21.772], [5.952, 0.772, 18.178], [0.791, 9.878, 23.355], [6.042, 7.213, 22.252], [6.04, 3.329, 23.713], [2.455, 10.313, 16.731], [7.534, 2.261, 17.869], [3.222, 1.918, 13.327], [4.292, 6.096, 21.955], [2.541, 8.583, 23.726], [8.813, 4.607, 18.826], [7.934, 3.673, 15.248], [5.19, 0.166, 13.62], [4.108, 6.838, 13.543], [8.806, 8.293, 13.956], [7.319, 10.16, 13.524], [3.376, 9.302, 15.208], [0.604, 7.732, 15.852], [2.647, 7.469, 20.122], [8.83, 2.449, 14.131], [5.552, 4.991, 12.552], [1.138, 4.941, 14.502], [7.609, 7.133, 15.672], [4.47, 8.695, 13.765], [4.914, 2.655, 17.856], [9.443, 8.27, 16.896], [9.795, 5.993, 16.206], [3.033, 4.554, 13.747], [2.132, 0.581, 11.459], [4.441, 1.588, 14.764], [9.511, 10.528, 17.033], [6.274, 5.362, 16.771], [8.798, 0.793, 15.068], [5.864, 9.872, 19.807]]}, "run_times": ["melt and quench of 2 cells with the learned potential PET-MAD, 64 runs (168 atoms): 2,176 to 6,065 s each on 4 vCPUs (AMD EPYC, Intel Xeon).", "r²SCAN relaxation in VASP, 128 runs (168 atoms): 936 to 8,833 s each on 16 vCPUs (AMD EPYC, Intel Xeon).", "HSE06 single point in VASP, 4 runs (168 atoms): 1,689 to 2,091 s each on 16 vCPUs (AMD EPYC)."]}